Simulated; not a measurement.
{"formula": "Cu2ZnOsO6", "space_group": "C2/c", "property": "electric field gradients and quadrupole couplings", "method": {"name": "r²SCAN+U (U = 3 eV on Cu)", "program": "dft", "known_error": "These runs use the DFT code's usual PAW data, as the ground state did."}, "notes": ["The gradients are for atoms at rest. Vzz is the tensor's principal value of largest size. A coupling is the size of eQVzz/h, for the isotope's tabulated quadrupole moment Q (Stone, IAEA, INDC(NDS)-0833, 2021). A site's number counts its element's sites in the structure's order.", "Spin–orbit coupling is left out, which can move the gradients at and beside Os. In our tests it moved some heavy elements' by next to nothing, and Bi's in Bi₂Se₃ by over half.", "We haven't compared a gradient at Os with measurement, so the known error doesn't cover it.", "The remaining notes are on the crystal's structure and ground state.", "r²SCAN+U puts Cu's and Ag's filled d levels too high, so such a compound's gap is typically 0.8 to 1.5 eV too narrow, and can close."], "caution": "Some of these results are doubtful; see the notes after them.", "structure": {"cell": {"a": 9.985, "b": 8.906, "c": 5.135, "beta": 99.35}, "sites": [["Cu", "8f", 0.2008, 0.096, 0.3097], ["Zn", "4e", 0, 0.4215, 0.25], ["Os", "4e", 0, 0.7777, 0.25], ["O", "8f", 0.1059, 0.2481, 0.074], ["O", "8f", 0.1031, 0.3947, 0.6211], ["O", "8f", 0.1147, 0.0896, 0.6363]], "relaxed_in": "r²SCAN+U (U = 3 eV on Cu)", "starting_structure": "a calculated one from the Alexandria database"}, "values": {"sites": {"Cu": {"Vzz_1e21_V_per_m2": -4.08, "asymmetry": 0.13, "isotope": "63Cu", "quadrupole_coupling_size_MHz": 21.7, "highest_NQR_line_MHz": 10.9}, "Zn": {"Vzz_1e21_V_per_m2": -5.01, "asymmetry": 0.52, "isotope": "67Zn", "quadrupole_coupling_size_MHz": 14.8, "highest_NQR_line_MHz": 4.23}, "Os": {"Vzz_1e21_V_per_m2": -20.8, "asymmetry": 0.01, "Vzz_axis": "at 82° to its shortest bond (to O)", "isotope": "189Os", "quadrupole_coupling_size_MHz": 432, "highest_NQR_line_MHz": 216}, "O1": {"Vzz_1e21_V_per_m2": 5.73, "asymmetry": 0.54, "isotope": "17O", "quadrupole_coupling_size_MHz": 3.55, "highest_NQR_line_MHz": 1.01}, "O2": {"Vzz_1e21_V_per_m2": 5.08, "asymmetry": 0.71, "isotope": "17O", "quadrupole_coupling_size_MHz": 3.14, "highest_NQR_line_MHz": 0.872}, "O3": {"Vzz_1e21_V_per_m2": -3.87, "asymmetry": 0.81, "isotope": "17O", "quadrupole_coupling_size_MHz": 2.4, "highest_NQR_line_MHz": 0.654}}}, "ground_state": {"method": "r²SCAN+U", "program": "dft", "energy_above_hull_meV_per_atom": 81, "magnetic_order": "none"}, "notes_on_the_results": {"notes": ["By Löwdin's projections in the DFT code, Os's d orbitals hold 5.49 electrons, and dxy + dx²−y² − (dxz + dyz)/2 − dz² is +0.03, with z along the axis of Vzz. These counts move charge from anions to cations, so they compare only between sites with like neighbours, and to about 0.03 electron. A positive imbalance makes Vzz more positive, but uneven p orbitals, which aren't counted, often outweigh it.", "Where the asymmetry is near 1, Vzz's sign and axis say little."]}, "run_times": {"this_property": ["r²SCAN+U single point with electric field gradients (20 atoms, 180 k-points): 2.6 min on 4 vCPUs (Intel Xeon).", "r²SCAN+U single point (20 atoms, 180 k-points): 24 s on 16 vCPUs (Intel Xeon).", "Together these used 17 vCPU-minutes."]}}